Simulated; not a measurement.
{"step": "RhCl(CO)2* + O* → RhCl(CO)* + CO2*", "covered_by": "O*, 6 in the cell, or 6.0 a nm²", "face": "Rh(111)", "about": "Part of a network of reactions for the thermal atomic layer deposition of Rh on itself. The slab was cut from the crystal at rev-vdW-DF2's lattice (a = 3.811 Å), and is 6.6 Å thick, with its lowest 50% of atoms held. In rev-vdW-DF2's tests of this slab with Cl, CO and an adatom, a finer k-mesh than the energies' moved an energy of adsorption by up to 0.01 eV (0.6%), a wider cell (where the site was the same) by 0.04 eV (2.1%), and more held layers by 0.06 eV (3.0%), where the percentages are of those energies' mean size. The clean slab has no moment in rev-vdW-DF2, but r²SCAN+rVV10 has a magnetic state that is 3 meV an atom lower, which isn't used.", "method": "Plane-wave PAW DFT in our DFT code. rev-vdW-DF2 made the structures and vibrations, from starts that learned potentials proposed, and r²SCAN+rVV10, optB88-vdW and RPBE are single points on those structures. optB88-vdW is close kin to rev-vdW-DF2, so their agreement shows little. RPBE has no dispersion, so it binds large fragments too weakly, to the slab and to each other. A star marks what is adsorbed. Energies are electronic, with no zero-point energy unless they say so. PET-MAD ran with D3 dispersion. The slab is Rh64, with its lowest 32 atoms held, in a cell of 1.01 nm² by 25 Å, with a dipole correction. Its k-mesh is 2×2 shifted for structures and 3×3 shifted for energies, which are extrapolated from a Gaussian smearing of 0.2 eV. Each energy had a search for lower electronic states. rev-vdW-DF2's also tested for a magnet, and the other methods have spin only where it found one. In a bond or a structure the slab's atoms are marked (s) and the layer's (l), and z is from the slab's highest atom under the layer alone. Atoms count as bonded within 1.22 times the sum of their covalent radii plus 0.1 Å, and hollows of different stacking aren't told apart. Wavenumbers are with the slab held still, so by the reduced mass the stretch of a bond to one of its atoms is too low, by up to about half where that atom is much the lighter. The layer is held still too, so the stretch of a heavy atom's bond to one of its light atoms can be several times too low. The layer's copies are spectators, and whatever the equation names is added to them. Every structure has that same count, which stay whole on the slab but are arranged anew, and its energy is taken against the layer alone, as its own search arranged it, which needn't be the lowest way. What is added can squeeze the spectators into the rest of a small cell, which can cost more than on a wide face at this coverage. Only a metal atom that is added, bare or in a complex, may bond to spectators, and not if one of its ligands is their like. Any other bond to one counts as another species, and so as another step. Whether such a layer would form, or last at a process's temperature, isn't tested here. Each reactant and product is at its lowest found, in a cell of its own with the whole layer. But RhCl(CO)2* was sought by landing the free molecule, so a lower form may lie behind a barrier. A path may pass through such a form, and the values still count from the given one.", "the_layer_alone_in_rev-vdW-DF2": {"copies_by_their_bonds": {"O to 3 Rh": 6}}, "search": "The learned potential PET-MAD began 36 scans and 80 guesses with the bonds half made, tried tops in 192 further arrangements of the spectators, and refined the lowest. DFT tried 3 of its lowest paths, and a lower one may exist. Moves between sites, of the spectators too, are taken to be faster than the step.", "known_errors": ["Against 15 barriers of small molecules on Ru, Rh, Ir and NiAl, derived from measurements (three are those of functionals that match molecular beams, one of them RPBE), the mean absolute error was 0.41 eV (46% of the mean size) in rev-vdW-DF2, 0.50 (55%) in r²SCAN+rVV10, 0.35 (39%) in optB88-vdW and 0.16 (18%) in RPBE. On average rev-vdW-DF2 put the 7 from the gas 0.56 eV (77%) too low, the 5 splittings on the surface 0.29 eV (31%) too low and the 3 recombinations 0.28 eV (22%) too high. In rev-vdW-DF2, 29 differences between them of over 0.2 eV (0.87 on average) were 58% off, and 86% had the right sign. So rev-vdW-DF2 missed our pass mark (0.2 eV and 25%, with differences under 50% off and 85% right in sign). RPBE met it. Trends between faces are barely tested. No measured case had a halogen, a precursor or a large ligand, or was on Mo or a silicide.", "In all 26 whole reactions that were checked against tabulated enthalpies (of metal halides, carbonyls and RuO₄), all four methods put the way from the gaseous precursor to the film too far uphill, by a mean 1.6 to 1.9 eV a molecule (47% to 57% of the mean size). Their spread doesn't show this error, and how it's shared among the steps is unknown.", "That check is of clean faces. Among spectators only two values were checked, water's binding among O on Ru and CO's barrier to burning among O on Rh (with 0.44 of a layer, against the measured 0.5), and the mean absolute error was 0.18 eV (20% of the mean size) in rev-vdW-DF2, 0.33 (37%) in r²SCAN+rVV10, 0.18 (21%) in optB88-vdW and 0.27 (30%) in RPBE. These are too few for a pass.", "A lower arrangement may exist. A fragment that is no step's reactant has seldom had such a start.", "Of 161 random states and tops on covered faces, a search twice as long from another seed found one lower by over 0.1 eV for 29 (18%), by 1.12 eV at most, and only a higher one for 25. It found one for 1 of the 2 that had none.", "In 14 random cases with no spin in the narrower cells, VASP's r²SCAN+rVV10 gave the saddles' heights over their two ends within 0.008 eV of this program's on average (1.0% of their mean size), and 0.04 eV at worst."], "outcome": "The top is a saddle that was converged on DFT's forces, with a negative curvature along its mode. DFT relaxations from its two sides gave the structures before and after it. Those could stop at 0.05 eV/Å, so either may be a shelf and no true minimum.", "top_above_the_reactants_eV": {"covered": {"rev-vdW-DF2": 1.29, "r²SCAN+rVV10": 1.36, "optB88-vdW": 1.37, "RPBE": 1.5, "range": "0.21 eV, 15% of their mean size (0.08 eV without RPBE)"}, "clean": {"r²SCAN+rVV10": 1.86, "optB88-vdW": 1.6, "RPBE": 1.54}}, "rise_of_the_top_from_the_clean_face_eV": {"r²SCAN+rVV10": 1.23, "optB88-vdW": 1.27, "RPBE": 1.49, "signs": "agree"}, "rates": {"about": "By transition-state theory, at kT/h over the highest in free energy of the top and the two sides, with no tunnelling, diffusion or count of equivalent paths. Where two fragments meet, a constant is per site, and is to be multiplied by both coverages. The adsorbate's atoms vibrate harmonically on a rigid slab, with imaginary modes and those under 50 cm⁻¹ raised to that, which understates the entropy of what is loosely bound. They leave out the layer's own vibrations and the entropy of its arrangements. The products apart have no energy here, so no rise to them is counted.", "°C": [200, 300, 400], "forward": {"rev-vdW-DF2_zero_point_change_to_the_top_eV": -0.06, "rev-vdW-DF2_prefactor_over_the_top_at_300_°C_per_s": "5.4e+12", "log10_rate_constant_per_s": {"rev-vdW-DF2": [-0.5, 1.9, 3.5], "r²SCAN+rVV10": [-1.2, 1.3, 3.0], "optB88-vdW": [-1.3, 1.2, 2.9], "RPBE": [-2.7, 0.1, 2.0], "range": [2.2, 1.8, 1.5], "range_without_RPBE": [0.8, 0.7, 0.6]}}}, "in_rev-vdW-DF2": {"apart": {"RhCl(CO)2*": "Rh to 1 Rh; Cl to 1 Rh; Rh to a spectator's O", "O*": "O to 3 Rh", "CO2*": "no bond to the slab"}, "along_the_path": {"before": {"eV_against_the_top_on_the_structures_mesh": -0.93, "parting_Rh1–C4_Å": 2.02, "forming_C4–O7_Å": 2.77, "bonded": "Rh to 3 Rh; C to 1 Rh; Cl to 1 Rh; O to 2 Rh"}, "top": {"eV_against_the_top_on_the_structures_mesh": 0.0, "parting_Rh1–C4_Å": 2.09, "forming_C4–O7_Å": 1.71, "bonded": "Rh to 3 Rh; C to 1 Rh; Cl to 1 Rh; O to 1 Rh"}, "after": {"eV_against_the_top_on_the_structures_mesh": -0.58, "parting_Rh1–C4_Å": 2.94, "forming_C4–O7_Å": 1.34, "bonded": "Rh to 3 Rh; C to 1 Rh; Cl to 1 Rh; O to 1 Rh"}}, "at_the_top": {"bonds_to_the_slab_Å": {"Rh1–Rh(s)": [2.56, 2.81, 2.88], "C4–Rh(s)": [2.06], "Cl6–Rh(s)": [2.38], "O7–Rh(s)": [2.02]}, "own_bonds_Å": {"Rh1–C2": 1.86, "C2–O3": 1.15, "Rh1–C4": 2.09, "C4–O5": 1.19, "Rh1–Cl6": 2.44, "Rh1–O7": 2.04, "C4–O7": 1.71}, "bader_charge_e": -0.68, "bader_charges_e": {"Rh1": 0.59, "C2": 0.98, "O3": -1.07, "C4": 0.98, "O5": -1.07, "Cl6": -0.35, "O7": -0.75}, "work_function_eV": {"the_layer_alone": 6.18, "with_it": 6.32}, "wavenumbers_cm-1": "365i 43 53 89 93 99 115 152 188 200 237 302 333 358 431 442 488 520 580 1735 2014", "to_the_nearest_spectators_Å": ["O3–O(l) 3.17", "O7–O(l) 3.23", "C2–O(l) 3.37"], "structure_Å": "Rh1 0.00 0.00 2.09; C2 1.72 -0.26 2.75; O3 2.71 -0.47 3.29; C4 -1.24 -1.67 1.88; O5 -1.66 -2.41 2.71; Cl6 -0.21 2.43 2.28; O7 -2.01 -0.14 1.73; Rh(s) -0.38 -1.86 0.02; Rh(s) -1.72 0.44 -0.19; Rh(s) 1.02 0.46 -0.21; Rh(s) -0.38 2.73 -0.08; O(l) 5.05 -0.38 1.16; O(l) -4.26 2.09 1.16; O(l) 3.63 2.01 1.14"}}, "doubts": ["Some of these results are doubtful; see the notes after them."], "notes_on_the_results": {"doubts": ["On the clean face, past the top the new bond has formed, but the products are still joined. DFT didn't follow the rest of the way, so the barrier may be too low."]}, "run_times": ["a search for a fragment's layers with the learned potential PET-MAD (84 atoms): 712 s on 16 vCPUs (AMD EPYC).", "anneals by molecular dynamics, and relaxations with a learned potential, and not DFT (70 atoms): 103 s on one shared H100.", "relaxations with a learned potential, and not DFT (70 atoms): 1 s on one shared H100.", "rev-vdW-DF2 relaxation of a slab in our DFT code, 5 runs (70 atoms): 34 to 64 s each on 16 vCPUs (AMD EPYC, Intel Xeon).", "rev-vdW-DF2 single point on a slab in our DFT code, with a search for lower electronic states, 4 runs (70 to 77 atoms): 23 to 309 s each on 16 vCPUs (AMD EPYC).", "a search for a fragment's poses with the learned potential PET-MAD (70 atoms): 605 s on 16 vCPUs (AMD EPYC).", "a search for a step's saddles with the learned potential PET-MAD, 2 runs (71 to 77 atoms): 3,869 to 4,908 s each on 16 vCPUs (AMD EPYC, Intel Xeon).", "a search for a fragment's poses among spectators with the learned potential PET-MAD (76 atoms): 846 s on 16 vCPUs (Intel Xeon).", "rev-vdW-DF2 search for a saddle and its ends in our DFT code, with the learned potential PET-MAD choosing the steps (77 atoms): 2,017 s on 16 vCPUs (Intel Xeon).", "r²SCAN+rVV10 single point on a slab in our DFT code, with a search for lower electronic states, 2 runs (70 to 77 atoms): 111 to 250 s each on 16 vCPUs (AMD EPYC, Intel Xeon).", "optB88-vdW single point on a slab in our DFT code, with a search for lower electronic states, 2 runs (70 to 77 atoms): 43 to 104 s each on 16 vCPUs (AMD EPYC, Intel Xeon).", "RPBE single point on a slab in our DFT code, with a search for lower electronic states, 2 runs (70 to 77 atoms): 33 to 43 s each on 16 vCPUs (AMD EPYC).", "rev-vdW-DF2 force constants of an adsorbate by finite differences in our DFT code, 2 runs (77 atoms): 430 to 723 s each on 16 vCPUs (AMD EPYC, Intel Xeon)."]}